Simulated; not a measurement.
{"formula": "ScHf2Pt3", "space_group": "Pmmn", "property": "optical response and colour of a metal", "method": {"name": "r²SCAN", "program": "dft", "known_error": "In our tests on 21 metals, its reflectance near 633 nm missed the measured one by 4 percentage points in the median, but by 19 to 28 in copper, TiN and AuAl₂, and in an earlier test by 38 in VN."}, "notes": ["The spectrum is that of independent particles, without local fields or spin–orbit coupling. The free electrons' damping isn't calculated, but taken as 0.1 eV. The transitions between bands are smeared by 0.1 eV, and their lifetimes, which would smooth peaks and dips, are left out.", "A reflectance is a flat surface's at normal incidence, and the colour is that of its mirror reflection in daylight. They and ε are means over polarisations. The film is free-standing and has that mean ε, and the sunlight is AM1.5G. The sphere is far smaller than the wavelength, and a value for a range is a mean over photon energy. The dip is the lowest clear local minimum from 390 to 750 nm, and its place is only rough.", "The lowest plasmon is taken as the first energy at which ε₁ rises through zero with an ε₂ under 2, or under 5 if that zero is sharp. The strongest peak of energy loss can lie far higher. Over 8 eV ε₁ often grazes zero, so the plasmon can be many eV wide, and another zero could have counted. Its energy hasn't been tested against measurement."], "values": {"unscreened_plasma_energy_of_free_electrons_eV": 4.52, "least_unscreened_plasma_energy_over_polarisations_eV": 3.6, "polarisation_of_plasmon_and_onset": "along c", "lowest_plasmon_eV": 13.04, "interband_onset_eV": null, "reflectance_percent": {"450 nm": 30, "550 nm": 45, "633 nm": 51, "650 nm": 51}, "permittivity_at_633_nm": {"ε1": -3.0, "ε2": 11}, "dip_in_reflectance": {"wavelength_nm": 400, "reflectance_percent": 26}, "interband_ε2": {"0.5 eV": 79, "0.75 eV": 50, "1 eV": 31, "1.25 eV": 20, "1.5 eV": 13, "2 eV": 11, "3 eV": 5.7, "5 eV": 15}, "plasmonic_quality_−ε1/ε2_at_633_nm": 0.27, "colour_CIELAB": {"L*": 73, "a*": -1, "b*": 18, "C*": 18}, "sunlight_absorbed_by_an_opaque_piece_percent": 42, "daylight_through_a_10_nm_film_percent": 42, "width_of_hyperbolic_range_eV": 0.0, "absorption_of_a_small_sphere_in_water_um2_per_um3": {"400 to 700 nm": 24, "700 to 1350 nm": 6.8}, "mean_interband_ε2_from_800_to_2500_nm": 35}, "structure": {"origin_choice": 2, "cell": {"a": 4.57, "b": 14.068, "c": 3.465}, "sites": [["Sc", "2a", 0.25, 0.25, 0.0434], ["Hf", "4e", 0.25, 0.586, 0.9941], ["Pt", "2b", 0.25, 0.75, 0.3892], ["Pt", "4e", 0.25, 0.0731, 0.4325]], "relaxed_in": "r²SCAN", "starting_structure": "a calculated one from the Alexandria database"}, "ground_state": {"method": "r²SCAN", "program": "dft", "energy_above_hull_meV_per_atom": 110, "magnetic_order": "none"}, "notes_on_the_results": {"notes": ["The free electrons' plasma energy is 4.52 eV (4.3 along a, 3.6 along b and 5.4 along c). The plasmon is given for light polarised along c, where the crystal conducts best. That polarisation's ε₁ first rises through zero at 2.40 eV, but with an ε₂ of 6.3 that is too damped to count as a plasmon. The lowest zero that is sharp, or has little loss, is the plasmon at 13.04 eV.", "Up to 8 eV, the mean ε₂ of the transitions between bands has a local peak of 16 at 5.1 eV. For light polarised along c, the ε₂ of the transitions between bands is already over 1 at 0.3 eV, the lowest energy that is looked at, so no onset is given. A clear window, in which it stays under 1 just above the plasmon, is looked for only where the plasmon lies under 5 eV.", "At 633 nm, depending on the polarisation, it reflects 52% along a, 51% along b and 49% along c, a contrast of 3 points.", "Between 0.5 and 5 eV, a small sphere of it in water absorbs with its most prominent peak at 2.56 eV, where its cross-section for each volume is 31 μm² per μm³ and ε is −0.88 + 7.4i for the polarisation that absorbs most. The sphere's plasmon needs ε₁ near −3.5 and a small ε₂.", "From 5.28 eV to 5.57 eV, ε₁ is negative for one polarisation and positive for another, and that is the widest of several such stretches. But to count as hyperbolic it has to be larger in size than ε₂ in both, and no such range is 0.05 eV wide. Within that stretch it comes nearest at 5.44 eV, where ε is −1.3 + 14i along a, −0.01 + 14i along b and 1.4 + 15i along c."]}, "run_times": {"this_property": ["r²SCAN single point with independent-particle optics (12 atoms, 252 k-points, 126-point k-mesh for the optics, 246 bands, k·p interpolation between the k-points): 2.2 min on 4 vCPUs (AMD EPYC)."]}}